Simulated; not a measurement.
{"formula": "YbNi2Zn3", "space_group": "P6/mmm", "property": "electric field gradients and quadrupole couplings", "method": {"name": "r²SCAN", "program": "our DFT code", "known_error": "In our tests on 74 crystals, 83 quadrupole couplings of various elements lay typically 10% from the measured ones, and within 25% four times in five, though small ones can be far off."}, "notes": ["The gradients are for atoms at rest. Vzz is the tensor's principal value of largest size. A coupling is the size of eQVzz/h, for the isotope's tabulated quadrupole moment Q (Stone, IAEA, INDC(NDS)-0833, 2021).", "Spin–orbit coupling is left out, which can move the gradients at and beside Yb. In our tests it moved some heavy elements' by next to nothing, and Bi's in Bi₂Se₃ by over half.", "The gradient at Ni is less sure than the known error says. In our repeats of gradients over 0.3 × 10²¹ V/m² that passed our other checks, our DFT code's and VASP's sizes differed by over a quarter at 17 of 48 sites of Ni and 12 of 44 of Ir, against 4% of all others.", "The remaining notes are on the crystal's structure and ground state.", "r²SCAN binds trivalent Yb too weakly, by about 0.6 eV for each Yb atom beyond its usual error, and divalent YbCl₂ by 0.4, in our tests against measurement. It also puts Yb's filled 4f levels too high, which narrows the gap of a compound of divalent Yb or closes it."], "caution": "Some of these results are doubtful; see the notes after them.", "values": {"sites": {"Yb": {"Vzz_1e21_V_per_m2": null}, "Ni": {"Vzz_1e21_V_per_m2": 2.74, "asymmetry": 0.0, "isotope": "61Ni", "quadrupole_coupling_size_MHz": 10.7, "highest_NQR_line_MHz": 5.37}, "Zn": {"Vzz_1e21_V_per_m2": 6.49, "asymmetry": 0.55, "Vzz_axis": "at right angles to c", "isotope": "67Zn", "quadrupole_coupling_size_MHz": 19.1, "highest_NQR_line_MHz": 5.46}}}, "structure": {"cell": {"a": 5.137, "c": 3.946}, "sites": [["Yb", "1a", 0, 0, 0], ["Ni", "2c", "1/3", "2/3", 0], ["Zn", "3g", 0.5, 0, 0.5]], "relaxed_in": "r²SCAN", "starting_structure": "a calculated one from the Open Quantum Materials Database"}, "ground_state": {"method": "r²SCAN", "program": "our DFT code", "energy_above_hull_meV_per_atom": 19, "magnetic_order": "none"}, "notes_on_the_results": {"notes": ["In 10²¹ V/m², Vzz comes out as +25.9 (asymmetry 0.00) at Yb. That isn't given as a value, since the f shell may be partly filled, and this calculation can't be relied on for which of its orbitals are filled.", "At Ni, a coarser mesh of k-points may change the gradient by up to a quarter, or by 0.04 × 10²¹ V/m² where it is small.", "The remaining notes are on the crystal's structure and ground state.", "The crystal lies 19 meV per atom above another structure of this formula, one built by analogy with a form of CaNi₂Zn₃, in space group P6/mmm too but with its atoms arranged differently.", "Spin–orbit coupling takes the ground state's density of states at the Fermi level from 0.63 to 1.01 per eV per atom. So large a change may come from a sharp peak, and is then unreliable."]}, "run_times": {"this_property": ["Our DFT code, r²SCAN single point with electric field gradients, 2 runs (6 atoms): 51 s (2,352 k-points) and 74 s (5,376 k-points) on 4 vCPUs (Intel Xeon)."]}}